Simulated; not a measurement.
{"formula": "Ba2ZnHfSe5", "space_group": "Cmc2_1", "property": "relaxed structure and formation energy", "method": {"name": "r²SCAN+rVV10", "program": "dft"}, "notes": ["A learned potential took the relaxation's first steps, and DFT finished it. No distortion of lower symmetry was looked for, except any that an order of spins or orbitals brings, so the crystal may be unstable against one.", "The values with spin–orbit coupling rest on a further run, with no atom moved. All the others leave it out.", "The hull is built from a list of measured and predicted phases of these elements, in the same method. Most of those were relaxed by a learned potential and then loosely by DFT, which in a few left the potential's cell as it was.", "In our tests the cohesive energies of 22 transition metals missed by 0.4 eV per atom on average, and a compound carries its elements' errors in proportion.", "A label such as Ba1 counts that element's sites, in the structure's order.", "The formation energy is relative to bcc Ba, hcp Zn, hcp Hf and trigonal Se.", "Our list of phases has no other structure of this formula, so none was compared."], "caution": "Some of these results are doubtful; see the notes after them.", "structure": {"cell": {"a": 4.105, "b": 18.582, "c": 13.037}, "sites": [["Ba", "4a", 0, 0.1139, 0], ["Ba", "4a", 0, 0.1268, 0.3773], ["Zn", "4a", 0, 0.4418, 0.2464], ["Hf", "4a", 0, 0.2077, 0.6736], ["Se", "4a", 0, 0.0614, 0.6432], ["Se", "4a", 0, 0.2886, 0.0381], ["Se", "4a", 0, 0.305, 0.3138], ["Se", "4a", 0, 0.3469, 0.6855], ["Se", "4a", 0, 0.4995, 0.4084]], "relaxed_in": "r²SCAN+rVV10", "before_relaxation": {"source": "a calculated one from the Alexandria database", "space_group": "Cmc2_1", "cell": {"a": 4.147, "b": 19.02, "c": 13.189}, "sites": [["Ba", "4a", 0, 0.1154, 0], ["Ba", "4a", 0, 0.1252, 0.3784], ["Zn", "4a", 0, 0.4375, 0.2471], ["Hf", "4a", 0, 0.2088, 0.6735], ["Se", "4a", 0, 0.0658, 0.6428], ["Se", "4a", 0, 0.2878, 0.0387], ["Se", "4a", 0, 0.303, 0.3133], ["Se", "4a", 0, 0.3459, 0.6859], ["Se", "4a", 0, 0.4975, 0.4075]]}}, "values": {"formation_energy_eV_per_atom": -1.774, "energy_above_hull_meV_per_atom": 29, "cohesive_energy_eV_per_atom": 4.7, "band_gap_eV": 0.98, "gap_is_direct": false, "least_direct_gap_eV": 1.07, "density_g_per_cm3": 6.1, "volume_Å3_per_atom": 27.62, "magnetic_order": "none", "formation_energy_with_spin_orbit_eV_per_atom": -1.772, "band_gap_with_spin_orbit_eV": 0.88, "least_direct_gap_with_spin_orbit_eV": 0.97, "dimensions_of_bonding": 3, "is_polar": true, "nearest_neighbours_Å": {"Zn–Se": 2.37, "Hf–Se": 2.59, "Ba–Se": 3.16}, "neighbours": {"Ba1": "8 Se at 3.18 to 3.75 Å", "Ba2": "8 Se at 3.16 to 3.67 Å", "Zn": "4 Se (1 at 2.37, 2 at 2.46 and 1 at 2.69 Å) [ZnSe₄, with angles of 98, 99, 113 and 120°]", "Hf": "6 Se at 2.59 to 2.76 Å [HfSe₆ octahedron, angles 83 to 99°]", "Se1": "2 Zn at 2.46 Å (113° apart), 1 Hf at 2.75 Å and 2 Ba at 3.67 and 3.75 Å", "Se2": "2 Hf at 2.71 Å (99° apart) and 3 Ba (1 at 3.28 and 2 at 3.33 Å)", "Se3": "1 Zn at 2.69 Å, 2 Hf at 2.76 Å and 3 Ba (1 at 3.41 and 2 at 3.52 Å)", "Se4": "1 Hf at 2.59 Å and 4 Ba (2 at 3.25 and 2 at 3.27 Å)", "Se5": "1 Zn at 2.37 Å and 4 Ba (2 at 3.16 and 2 at 3.18 Å)"}, "shortest_distances_of_other_pairs_Å": {"Zn–Hf": 3.58}, "lowest_mixture_of_other_formulas": [{"formula": "Ba4HfSe6", "space_group": "R-3c", "share_of_atoms": 0.407, "formation_energy_eV_per_atom": -2.208, "structure_is_from": "our own calculations"}, {"formula": "BaHfSe3", "space_group": "Pnma", "share_of_atoms": 0.37, "formation_energy_eV_per_atom": -1.942, "structure_is_from": "our own calculations"}, {"formula": "ZnSe", "space_group": "F-43m", "share_of_atoms": 0.222, "formation_energy_eV_per_atom": -0.828, "structure_is_from": "the Materials Project"}], "energy_above_that_mixture_meV_per_atom": 29}, "notes_on_the_results": {"notes": ["Through its 8 Se, Ba1 shares faces with 3 Ba, edges with 3 Ba, 2 Zn and 3 Hf, and corners with 4 Ba, 2 Zn and 3 Hf. Through its 8 Se, Ba2 shares faces with 3 Ba and 1 Hf, edges with 3 Ba and 2 Hf, and corners with 4 Ba, 5 Zn and 2 Hf. Through its 4 Se, Zn shares edges with 2 Ba and 2 Hf, and corners with 7 Ba and 2 Zn (Zn–Se–Zn 113°). Through its 6 Se, Hf shares a face with 1 Ba, edges with 5 Ba, 2 Zn and 2 Hf, and corners with 5 Ba.", "No moments survive from a start with parallel spins.", "The band gap is indirect, from Γ to the zone-boundary point k = (0, 1, 0). The least direct gap lies at Γ. Here k is in the reciprocal axes of the conventional cell.", "At its size, the gap in r²SCAN+rVV10 is typically 20 to 40% too narrow, by our tests, and can be under half the real one."], "on_the_method": {"known_error": "On compounds with a large volume per atom in our tests, it missed measured formation enthalpies by 0.06 eV per atom and volumes by 1.7% on average. Its competing phases and elements may have used any of our builds. Put on one zero, their energies agreed within 0.13 meV per atom in nine of ten, but about one magnetic run in fifty ended in another state."}}, "run_times": {"relaxation_and_ground_state": ["The learned potential PET-MAD, first guess at the structure, which DFT may not use (18 atoms): 19 s on 4 vCPUs (AMD EPYC).", "r²SCAN+rVV10 single point, 2 runs (18 atoms): 32 s (24 k-points) and 44 s (20 k-points, spin-polarised) on 4 vCPUs (AMD EPYC).", "r²SCAN+rVV10 single point (18 atoms, 80 k-points): 17 s on 16 vCPUs (AMD EPYC).", "r²SCAN+rVV10 relaxation, 2 runs (18 atoms): 17 s (81 k-points, 2 steps) and 20 s (20 k-points, 7 steps) on 16 vCPUs (AMD EPYC).", "r²SCAN+rVV10 single point with band energies, 2 runs (18 atoms, 80 k-points): 19 s (bands at 8 k-points) and 41 s (bands at 69 k-points) on 16 vCPUs (AMD EPYC).", "r²SCAN+rVV10+SOC single point with band energies (18 atoms, 24 k-points, bands at 10 k-points): 46 s on 16 vCPUs (AMD EPYC).", "Together these used 49 vCPU-minutes."]}}